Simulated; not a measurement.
{"formula": "KFeS2", "space_group": "C2/c", "property": "Bader charges", "method": {"name": "r²SCAN, with Bader's analysis of the density", "program": "our DFT code", "known_error": "In our tests on over 100 crystals, our DFT code's and VASP's mean charges of an element differed by 0.01 e in the median, and by about 0.3 e at most, in perchlorates, where our DFT code's match a calculation with all the electrons."}, "notes": ["A Bader charge is not an oxidation state: in a salt it's usually smaller, and in an alloy it also counts how the atoms share the space.", "Our own script averages the atoms' charges, and gives any maximum of the density on a bond between two like atoms of a non-metal or metalloid to those atoms.", "The remaining notes are on the crystal's structure and ground state.", "r²SCAN can choose the wrong magnetic order, or give one to a crystal that really has none."], "caution": "The crystal's structure or ground state is in some doubt; see the notes after the results.", "structure": {"cell": {"a": 7.086, "b": 11.338, "c": 5.42, "beta": 113.23}, "sites": [["K", "4e", 0, 0.1423, 0.25], ["Fe", "4e", 0, 0.5036, 0.25], ["S", "8f", 0.1949, 0.3911, 0.1067]], "relaxed_in": "r²SCAN", "starting_structure": "a measured one from the Crystallography Open Database"}, "values": {"mean_charges_e": {"K": 0.85, "Fe": 1.09, "S": -0.97}, "mean_basin_volumes_Å3": {"K": 22.1, "Fe": 11.6, "S": 33.2}}, "ground_state": {"method": "r²SCAN", "program": "our DFT code", "energy_above_hull_meV_per_atom": 0, "magnetic_order": "antiferromagnetic"}, "notes_on_the_results": {"notes": ["The remaining notes are on the crystal's structure and ground state.", "Without a U, the gap in r²SCAN of a compound with moments on an open d shell can be several times too narrow."]}, "run_times": {"this_property": ["Our DFT code, r²SCAN single point with Bader charges (8 atoms, 192 k-points, spin-polarised): 24 s on 16 vCPUs (AMD EPYC)."]}}